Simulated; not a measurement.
{"formula": "KCoPO4·H2O", "space_group": "Pc", "property": "band gap and magnetic moments under pressure", "method": {"name": "r²SCAN+U (U = 2.3 eV on Co), from cells of slightly less and more volume with the shape and atoms relaxed, at 0 K", "program": "dft", "known_error": "In our tests of r²SCAN on nine mostly stiff crystals without moments, the gap's dE/d ln V was on average 1.0 eV from the measured one and its dE/dP 7 meV per GPa, though a soft crystal's error per GPa can be many times that, and those tests say nothing of a magnet's slopes."}, "notes": ["The remaining notes are on the crystal's structure and ground state.", "In our tests on oxides, the gap in r²SCAN with a U missed measured ones by 0.5 eV on average, and was about as often too wide as too narrow.", "r²SCAN+U can choose the wrong magnetic order, or give one to a crystal that really has none."], "caution": "Some of these results are doubtful; see the notes after them.", "values": {"gap_slope_with_pressure_meV_per_GPa": -9.5, "gap_slope_with_log_volume_eV": 0.49, "least_direct_gap_slope_with_log_volume_eV": 0.44, "log_moment_slope_with_log_volume": 0.02, "hydrostatic_bulk_modulus_GPa": 51.8}, "structure": {"cell": {"a": 4.786, "b": 8.251, "c": 7.184, "beta": 128.95}, "sites": [["K", "2a", 0, 0.0443, 0], ["Co", "2a", 0.1202, 0.4853, 0.9952], ["H", "2a", 0.476, 0.3097, 0.8903], ["H", "2a", 0.6522, 0.2933, 0.1632], ["P", "2a", 0.5607, 0.2859, 0.5001], ["O", "2a", 0.215, 0.377, 0.2862], ["O", "2a", 0.4248, 0.2868, 1], ["O", "2a", 0.4915, 0.1062, 0.4958], ["O", "2a", 0.6452, 0.3695, 0.7266], ["O", "2a", 0.8676, 0.3127, 0.4892]], "relaxed_in": "r²SCAN+U (U = 2.3 eV on Co)", "starting_structure": "a calculated one from the Materials Project"}, "ground_state": {"method": "r²SCAN+U", "program": "dft", "energy_above_hull_meV_per_atom": 1, "band_gap_eV": 3.58, "magnetic_order": "antiferromagnetic"}, "notes_on_the_results": {"notes": ["With 2% less and more volume (steps of 0.02 in ln V), and the shape and atoms relaxed, in the same magnetic order, the pressure changes by +1.10 and −0.97 GPa, which is a bulk modulus of 51.8 GPa. Each 1% of volume changes a by 0.31%, b by 0.47% and c by 0.18%, and the angles too.", "The r²SCAN+U gap changes by −11 meV when squeezed and by +9 meV when stretched, so dE/d ln V is 0.49 eV and dE/dP is −9.5 meV per GPa.", "The least direct gap changes by −10 meV when squeezed and by +7 meV when stretched, so its dE/d ln V is 0.44 eV and its dE/dP is −8.5 meV per GPa.", "The integral of the spin density's size, which is 0.30 μB per atom, changes by −0.04% when squeezed and by +0.04% when stretched, so d ln m/d ln V is 0.02.", "A slope of under 1 eV in the volume is within the method's error, so even its sign is unsure.", "The remaining notes are on the crystal's structure and ground state.", "The crystal's relaxation began in space group Pm with 20 atoms in the primitive cell, and didn't keep that symmetry."]}, "run_times": {"this_property": ["r²SCAN+U relaxation in a fixed cell, 9 runs (40 atoms, 112 k-points, spin-polarised): from 2.5 min (1 step) to 13 min (6 steps) on 16 vCPUs (AMD EPYC), summing to 76 min.", "r²SCAN+U single point with band energies, 3 runs (40 atoms, 112 k-points, spin-polarised): from 2.3 min to 3.1 min (both of those: bands at 87 k-points) on 16 vCPUs (AMD EPYC), summing to 8.2 min.", "Together these used 23 vCPU-hours."]}}